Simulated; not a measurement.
{"formula": "TlSr2YCu2O7", "space_group": "P4/mmm", "property": "infrared spectrum", "method": {"name": "r²SCAN, from the harmonic vibrations at Γ and the Born charges, with those charges from Berry phases, and with the electronic permittivity in PBEsol+U (U = 7 eV on Cu)", "program": "dft", "known_error": "In our tests of r²SCAN on 200 measured infrared and Raman lines of 41 crystals, half of the frequencies were within 1.6% and nine in ten within 7%, soft ones worst, but no intensity was compared with a measurement; none of those tests was on a magnet."}, "notes": ["By symmetry, the optical modes are 4A1g + B1g + 5Eg, seen in Raman spectra alone; 6A2u + 7Eu, seen in infrared spectra alone; and B2u, seen in neither.", "Only a few kinds of bond are examined in naming a mode's motion, so it may also stretch others.", "The lines are at their harmonic, transverse frequencies, and a negative one is imaginary. Stability away from Γ wasn't calculated. Intensities are areas, averaged over directions and for a mole of the formula as it's written. A relative one has the largest as 100, and is null where symmetry forbids the line. Brackets give the direction of the field that is absorbed. Only the main shares of the kinetic energy are given.", "The values leave out spin–orbit coupling.", "The remaining notes are on the crystal's structure and ground state.", "r²SCAN can choose the wrong magnetic order, or give one to a crystal that really has none."], "caution": "Some of these results are doubtful; see the notes after them.", "structure": {"cell": {"a": 3.79, "c": 11.993}, "sites": [["Tl", "1a", 0, 0, 0], ["Sr", "2h", 0.5, 0.5, 0.2075], ["Y", "1d", 0.5, 0.5, 0.5], ["Cu", "2g", 0, 0, 0.3639], ["O", "1c", 0.5, 0.5, 0], ["O", "2g", 0, 0, 0.1735], ["O", "4i", 0, 0.5, 0.3792]], "relaxed_in": "r²SCAN", "starting_structure": "a calculated one from the Materials Project"}, "values": {"infrared_active_lines": 13, "strongest_line_cm-1": null, "as_calculated_for_the_unstable_structure": {"strongest_line_cm-1": 648, "its_intensity_km_per_mol": 2013, "total_intensity_km_per_mol": 8343, "highest_polar_longitudinal_frequency_cm-1": 686, "lines": [{"frequency_cm-1": -109, "symmetry": "Eu (⊥ c)", "relative_intensity": 71, "raman_active": false, "kinetic_energy": "O 68%, Tl 30%"}, {"frequency_cm-1": 71, "symmetry": "Eu (⊥ c)", "relative_intensity": 4, "raman_active": false, "kinetic_energy": "Tl 29%, O 26%, Y 25%"}, {"frequency_cm-1": 80, "symmetry": "Eg", "relative_intensity": null, "raman_active": true, "kinetic_energy": "Sr 79%"}, {"frequency_cm-1": 113, "symmetry": "Eu (⊥ c)", "relative_intensity": 22, "raman_active": false, "kinetic_energy": "Sr 67%"}, {"frequency_cm-1": 116, "symmetry": "A2u (∥ c)", "relative_intensity": 0, "raman_active": false, "kinetic_energy": "Cu 39%, Tl 33%"}, {"frequency_cm-1": 141, "symmetry": "A1g", "relative_intensity": null, "raman_active": true, "kinetic_energy": "Cu 97%"}, {"frequency_cm-1": 145, "symmetry": "Eg", "relative_intensity": null, "raman_active": true, "kinetic_energy": "Cu 61%, O 21%, Sr 18%"}, {"frequency_cm-1": 159, "symmetry": "A2u (∥ c)", "relative_intensity": 11, "raman_active": false, "kinetic_energy": "Sr 57%, Tl 24%"}, {"frequency_cm-1": 173, "symmetry": "A1g", "relative_intensity": null, "raman_active": true, "kinetic_energy": "Sr 97%"}, {"frequency_cm-1": 183, "symmetry": "Eu (⊥ c)", "relative_intensity": 26, "raman_active": false, "kinetic_energy": "Y 53%, Cu 34%"}, {"frequency_cm-1": 184, "symmetry": "B2u", "relative_intensity": null, "raman_active": false, "kinetic_energy": "O 100%"}, {"frequency_cm-1": 206, "symmetry": "Eg", "relative_intensity": null, "raman_active": true, "kinetic_energy": "O 96%"}, {"frequency_cm-1": 209, "symmetry": "A2u (∥ c)", "relative_intensity": 9, "raman_active": false, "kinetic_energy": "Y 36%, Cu 31%, O 22%"}, {"frequency_cm-1": 236, "symmetry": "Eu (⊥ c)", "relative_intensity": 13, "raman_active": false, "kinetic_energy": "O 97%"}, {"frequency_cm-1": 317, "symmetry": "A2u (∥ c)", "relative_intensity": 75, "raman_active": false, "kinetic_energy": "O 66%, Y 28%"}, {"frequency_cm-1": 325, "symmetry": "B1g", "relative_intensity": null, "raman_active": true, "kinetic_energy": "O 100%"}, {"frequency_cm-1": 352, "symmetry": "Eu (⊥ c)", "relative_intensity": 70, "raman_active": false, "kinetic_energy": "O 84%"}, {"frequency_cm-1": 380, "symmetry": "Eg", "relative_intensity": null, "raman_active": true, "kinetic_energy": "O 88%"}, {"frequency_cm-1": 413, "symmetry": "A2u (∥ c)", "relative_intensity": 2, "raman_active": false, "kinetic_energy": "O 92%"}, {"frequency_cm-1": 423, "symmetry": "A1g", "relative_intensity": null, "raman_active": true, "kinetic_energy": "O 97%"}, {"frequency_cm-1": 479, "symmetry": "A1g", "relative_intensity": null, "raman_active": true, "kinetic_energy": "O 99%", "motion": "stretches Cu–O"}, {"frequency_cm-1": 558, "symmetry": "A2u (∥ c)", "relative_intensity": 12, "raman_active": false, "kinetic_energy": "O 89%", "motion": "stretches Cu–O"}, {"frequency_cm-1": 644, "symmetry": "Eg", "relative_intensity": null, "raman_active": true, "kinetic_energy": "O 86%", "motion": "stretches Cu–O"}, {"frequency_cm-1": 648, "symmetry": "Eu (⊥ c)", "relative_intensity": 100, "raman_active": false, "kinetic_energy": "O 86%", "motion": "stretches Cu–O"}]}}, "ground_state": {"method": "r²SCAN", "program": "dft", "energy_above_hull_meV_per_atom": 0, "magnetic_order": "antiferromagnetic"}, "notes_on_the_results": {"notes": ["HSE06 gave no electronic permittivity. The response to a field didn't converge with the k-points of our usual mesh, and no finer one was run. So PBEsol stood in for HSE06, with a U of 7 eV on Cu. In our tests PBEsol+U's value was 8 to 34% above HSE06's in seven magnets, and 81% in one with a narrow gap, so it doesn't compare well with another crystal's in HSE06.", "No line or strength counts as a value, since the structure is unstable.", "The Born charges, as means over directions and each element's atoms, are 3.07 for Tl, 2.49 for Sr, 4.13 for Y, 1.85 for Cu and −2.27 for O. A line's dipole needn't follow from the mean Born charges, since their principal values run from 2.38 to 3.41 for Tl, from 0.82 to 2.36 for Cu and from −3.00 to −1.87 for O.", "An imaginary frequency means that in r²SCAN the crystal would distort along that vibration. Moving the atoms along the vibration at 109i cm⁻¹ would lower the space group to Amm2 or Pmm2, or further, depending on how its components are combined.", "The remaining notes are on the crystal's structure and ground state.", "Without a U, the gap in r²SCAN of a compound with moments on an open d shell can be several times too narrow."]}, "run_times": {"this_property": ["r²SCAN finite-difference Γ-point phonons with their ground state (26 atoms, 64 k-points, spin-polarised): 5.6 min on 16 vCPUs (AMD EPYC).", "r²SCAN single point with Berry-phase polarisation, 19 runs (26 atoms, 196 k-points, spin-polarised): 29 to 93 s each on 16 vCPUs, summing to 16 min.", "HSE06 single point (26 atoms, 32 k-points, spin-polarised): 61 s on 16 vCPUs (AMD EPYC).", "HSE06 DFPT permittivity and Born charges with their ground state (26 atoms, 32 k-points, spin-polarised): 26 min on 32 vCPUs (AMD EPYC).", "PBEsol+U single point, 3 runs (26 atoms, spin-polarised): from 24 s (32 k-points) to 39 s (128 k-points) on 4 vCPUs (AMD EPYC), summing to 89 s.", "PBEsol+U search for the lowest filling of the orbitals (26 atoms, 8 k-points, spin-polarised, light settings): 16 s on 4 vCPUs (AMD EPYC).", "PBEsol+U single point with band energies, 2 runs (26 atoms, 128 k-points, spin-polarised): 20 s (bands at 55 k-points) and 27 s (bands at 24 k-points) on 16 vCPUs (AMD EPYC).", "PBEsol+U DFPT permittivity and Born charges with their ground state (26 atoms, 64 k-points, further k-points of its own for the field's response, spin-polarised): 2.1 min on 16 vCPUs (AMD EPYC).", "Together these used 21 vCPU-hours."]}}